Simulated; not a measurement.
{"formula": "Mg2In2Se5", "space_group": "P-3m1", "property": "one free layer's structure and bands, and the energy to peel it off the crystal", "method": {"name": "r²SCAN+rVV10, with HSE06 for the gap that is marked so", "program": "dft", "known_error": "In our tests its exfoliation energies lay within the wide scatter of measurements for three crystals and 35% under the one measurement for a fourth, the gaps of 11 monolayers were on average a fifth narrower than tunnelling spectra give on a substrate (which itself narrows them), and the ionisation energies of three dichalcogenides were within 0.15 eV of the usual values on a substrate, so that with the narrow gaps their affinities came out 0.4 to 0.6 eV too large, while wide-gap BN's ionisation energy was 1.5 eV too small. Those tests were all without HSE06."}, "notes": ["The layer's values leave out spin–orbit coupling.", "The shortest contact between the crystal's layers is Se–Se.", "The layer was relaxed with about 14 Å of vacuum between its images, keeping its symmetry, and wasn't tested for distortions or unstable vibrations. Its cell is converged to about 0.3% by its stress, with any steps made between relaxations in fixed cells.", "The space group and the ground state are the bulk crystal's, as are the sizes of the errors in the later notes, though their warnings about the method hold for the layer too."], "caution": "Some of these results are doubtful; see the notes after them.", "values": {"exfoliation_energy_meV_per_Å2": 15.9, "exfoliation_energy_meV_per_atom": 25, "layer_band_gap_eV": 1.38, "layer_gap_is_direct": true, "layer_valence_top_at": "Γ", "layer_conduction_bottom_at": "Γ", "layer_band_gap_hse06_eV": 1.78, "layer_ionisation_energy_eV": 5.51, "layer_electron_affinity_eV": 4.13, "layer_magnetic_order": "none", "layer_thickness_between_outermost_nuclei_Å": 13.28, "layer_strain_when_freed_percent": 0.0, "layer_spacing_in_the_crystal_Å": 16.43, "shortest_contact_between_layers_Å": 3.92}, "structure": {"free_layer": {"layer_group_in_its_standard_setting": "p-3m1", "cell": {"a": 4.021, "b": 4.021, "gamma": 120.0}, "columns": ["element", "x", "y", "height_Å"], "atoms": [["Mg", 0.3333, 0.6667, -1.573], ["Mg", 0.6667, 0.3333, 1.573], ["In", 0.6667, 0.3333, -5.399], ["In", 0.3333, 0.6667, 5.399], ["Se", 0.3333, 0.6667, -6.641], ["Se", 0.6667, 0.3333, -2.904], ["Se", 0.0, 0.0, 0.0], ["Se", 0.3333, 0.6667, 2.904], ["Se", 0.6667, 0.3333, 6.641]], "relaxed_in": "r²SCAN+rVV10"}, "bulk_crystal": {"cell": {"a": 4.021, "c": 16.431}, "sites": [["Mg", "2d", "1/3", "2/3", 0.0957], ["In", "2d", "1/3", "2/3", 0.6714], ["Se", "1a", 0, 0, 0], ["Se", "2d", "1/3", "2/3", 0.404], ["Se", "2d", "1/3", "2/3", 0.8233]], "relaxed_in": "r²SCAN+rVV10", "starting_structure": "a calculated one, made by putting other elements into a structure from the Materials Project or the Crystallography Open Database and relaxing it with the learned potential PET-OMat"}}, "ground_state": {"method": "r²SCAN+rVV10", "program": "dft", "energy_above_hull_meV_per_atom": 11, "magnetic_order": "none"}, "notes_on_the_results": {"notes": ["Where the edges lie is less sure than the gap, since other valleys may come close.", "In HSE06, by the DFT code, at the same positions and without spin–orbit coupling, the layer's gap is 1.78 eV, direct or nearly so. The crystal's gap in HSE06 is 1.45 eV.", "The remaining notes are on the crystal's structure and ground state.", "At its size, the gap in r²SCAN+rVV10 is typically 20 to 40% too narrow, by our tests, and can be under half the real one."]}, "run_times": {"this_property": ["r²SCAN+rVV10 single point, 6 runs (9 atoms): from 10 s to 17 s (both of those: 72 k-points) on 4 vCPUs (AMD EPYC), summing to 79 s.", "r²SCAN+rVV10 relaxation in a fixed cell, 2 runs (9 atoms, 36 k-points, cell with vacuum): 12 s (5 steps) and 16 s (4 steps) on 4 vCPUs (AMD EPYC).", "r²SCAN+rVV10 single point with band energies, 2 runs (9 atoms, 36 k-points, cell with vacuum): 11 s (bands at 8 k-points) and 17 s (bands at 32 k-points) on 4 vCPUs (AMD EPYC).", "HSE06 single point, 2 runs (9 atoms): 20 s (49 k-points, cell with vacuum) and 21 s (98 k-points) on 16 vCPUs (AMD EPYC).", "Together these used 20 vCPU-minutes."]}}